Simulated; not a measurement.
{"formula": "MnNb2O6", "space_group": "Pbcn", "property": "the electronic and static permittivities, Born charges and optical vibrations at Γ", "method": {"name": "the dielectric response, starting from the crystal as relaxed in r²SCANh", "program": "our DFT code", "run_in": "r²SCAN, with HSE06's ε∞", "as_run": ["A magnet's response isn't set up here in r²SCANh, so the crystal was relaxed again in r²SCAN. Its cell is then 0.1% larger, and its gap on the k-mesh is 2.09 eV."], "in_general": "Perturbation theory gives the electronic permittivity and, except in most magnets, the Born charges. Where it can't take the ground state's functional, another stands in. Harmonic vibrations give the ions' part. Against measurements, r²SCAN's electronic permittivity was typically 5% off (HSE06's 2%), at worst 31% high or 66% low, and the top frequency 3%. Across 120 crystals, r²SCAN's static permittivity was typically 4% off below 20, and 21% above. Our DFT code gives the electrons' response and force constants. A repeat uses VASP. Our own scripts take slopes where runs give only forces or Berry phases, impose symmetry and sum rules, find the modes, and apply Gonze and Lee's formulas.", "caveats": ["Our DFT code calculated the vibrations at Γ and the Born charges in r²SCAN, from the forces and the Berry phases with atoms moved, for the relaxed crystal, in its magnetic order. Perturbation theory here doesn't take that functional with spin, so the electronic permittivity is HSE06's, on the same structure. In our tests HSE06's electronic permittivity was 5% below the measured one in MnO, and 7 to 25% below PBEsol+U's in four oxides."]}, "notes": ["A magnet's response isn't set up here in r²SCANh, so the crystal was relaxed again in r²SCAN. Its cell is then 0.1% larger, and its gap on the k-mesh is 2.09 eV.", "Our DFT code calculated the vibrations at Γ and the Born charges in r²SCAN, from the forces and the Berry phases with atoms moved, for the relaxed crystal, in its magnetic order. Perturbation theory here doesn't take that functional with spin, so the electronic permittivity is HSE06's, on the same structure. In our tests HSE06's electronic permittivity was 5% below the measured one in MnO, and 7 to 25% below PBEsol+U's in four oxides."], "structure": {"cell": {"a": 14.411, "b": 5.762, "c": 5.063}, "sites": [["Mn", "4c", 0, 0.1757, 0.25], ["Nb", "8d", 0.1619, 0.3184, 0.7577], ["O", "8d", 0.0817, 0.1173, 0.9045], ["O", "8d", 0.0986, 0.3998, 0.4387], ["O", "8d", 0.2443, 0.3725, 0.0863]], "relaxed_in": "r²SCANh", "starting_structure": "a measured one from the Crystallography Open Database"}, "values": {"electronic_permittivity": "4.95 (in HSE06, on the structure from r²SCAN)", "static_permittivity": 23.5, "refractive_index": "2.224 (in HSE06, on the structure from r²SCAN)", "birefringence": "0.105 (in HSE06, on the structure from r²SCAN)", "lowest_optical_vibration_at_Γ_in_cm⁻¹": "69 (in r²SCAN)", "highest_vibration_at_Γ_without_the_longitudinal_shift_in_cm⁻¹": "839 (in r²SCAN)", "highest_vibration_at_Γ_with_the_longitudinal_shift_in_cm⁻¹": 862}, "notes_on_the_results": {"notes": ["Electronic permittivity ε∞, with the ions held: 4.93 along a, 4.72 along b and 5.19 along c, with a mean of 4.95. Well below the gap and above the vibrations, the mean gives a refractive index of 2.224, and the birefringence is 0.105.", "Born charges in e, as means over directions: Mn +2.80 (principal values +2.57, +2.58 and +3.25), Nb +6.21 (principal values +5.17, +6.24 and +7.21), O1 −2.21 (principal values −3.96, −1.53 and −1.15), O2 −2.55 (principal values −4.23, −2.28 and −1.14), O3 −2.85 (principal values −5.06, −2.48 and −1.00).", "Static permittivity, with the ions free and the cell held: 18.3 along a, 20.3 along b and 31.8 along c, with a mean of 23.5. Of the 18.5 that the ions add to the mean, 2.97 comes from the vibration at 237 cm⁻¹ (kinetic energy 53% O, 24% Mn and 23% Nb), 2.66 from that at 223 cm⁻¹ (70% O and 27% Nb) and 1.98 from that at 249 cm⁻¹ (50% Nb and 48% O). The lowest vibration that adds 0.1 or more is at 128 cm⁻¹ (71% Nb and 24% Mn), and adds 0.28. The polar vibrations' mean frequency, weighted by what each adds and taken over inverse squares, is 237 cm⁻¹.", "Optical vibrations at Γ, without the longitudinal shift, run from 69 to 839 cm⁻¹, and number 105. The lowest one's kinetic energy is 72% Nb and 28% O, and the highest one's 84% O and 16% Nb. With the field that a long polar wave brings, the highest frequency in any direction is 862 cm⁻¹.", "For comparison, the crystal was relaxed again and calculated wholly in PBEsol, with a U of 3.9 eV on Mn. Its volume there is 0.5% larger. That gives a mean electronic permittivity of 5.62 and a static one of 24.0, with the lowest vibration at 66 cm⁻¹."]}, "run_times": {"this_calculation": ["Our DFT code, r²SCAN single point (36 atoms, 24 k-points, spin-polarised): 65 s on 4 vCPUs (Intel Xeon).", "Our DFT code, r²SCAN single point (36 atoms, 100 k-points, spin-polarised): 28 s on 16 vCPUs (AMD EPYC).", "Our DFT code, r²SCAN relaxation (36 atoms, 24 k-points, spin-polarised, 6 steps): 22 s on 16 vCPUs (AMD EPYC).", "Our DFT code, r²SCAN single point with band energies, 2 runs (36 atoms, 100 k-points, spin-polarised): 37 s (bands at 20 k-points) and 49 s (bands at 48 k-points) on 16 vCPUs (AMD EPYC).", "Our DFT code, r²SCAN finite-difference Γ-point phonons with their ground state (36 atoms, 40 k-points, spin-polarised): 43 min on 16 vCPUs (Intel Xeon).", "Our DFT code, r²SCAN single point with Berry-phase polarisation, 28 runs (36 atoms, 60 k-points, spin-polarised): 2.8 to 10 min each on 16 vCPUs, summing to 2.4 h.", "Our DFT code, HSE06 single point (36 atoms, 12 k-points, spin-polarised): 2.1 min on 16 vCPUs (Intel Xeon).", "Our DFT code, HSE06 DFPT permittivity and Born charges with their ground state (36 atoms, 12 k-points, spin-polarised): 16 min on 32 vCPUs (Intel Xeon).", "Our DFT code, PBEsol+U single point (36 atoms, 24 k-points, spin-polarised): 63 s on 4 vCPUs (Intel Xeon).", "Our DFT code, PBEsol+U single point (36 atoms, 100 k-points, spin-polarised): 27 s on 16 vCPUs (AMD EPYC).", "Our DFT code, PBEsol+U relaxation (36 atoms, 24 k-points, spin-polarised, 7 steps): 56 s on 16 vCPUs (Intel Xeon).", "Our DFT code, PBEsol+U single point with band energies, 3 runs (36 atoms, 100 k-points, spin-polarised): from 31 s (bands at 16 k-points) to 2.6 min (bands at 48 k-points) on 16 vCPUs, summing to 3.6 min.", "Our DFT code, PBEsol+U DFPT Γ-point phonons, permittivity and Born charges with their ground state (36 atoms, 40 k-points, 160-point k-mesh for the field's response in a reduced basis, spin-polarised): 66 min on 16 vCPUs (AMD EPYC).", "Together these used 79 vCPU-hours."]}}